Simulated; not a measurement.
{"formula": "ScPtZn3", "space_group": "P2_1/m", "property": "Bader charges", "method": {"name": "r²SCAN, with Bader's analysis of the density", "program": "our DFT code", "known_error": "In our tests on over 100 crystals, our DFT code's and VASP's mean charges of an element differed by 0.01 e in the median, and by about 0.3 e at most, in perchlorates, where our DFT code's match a calculation with all the electrons."}, "notes": ["Sites are numbered by element in the order of the structure's list, and are given only where an element's atoms differ by 0.05 e or more.", "A Bader charge is not an oxidation state: in a salt it's usually smaller, and in an alloy it also counts how the atoms share the space.", "Our own script averages the atoms' charges, and gives any maximum of the density on a bond between two like atoms of a non-metal or metalloid to those atoms.", "Electrons between the atoms, as in an electride, count as an atom's unless the density has a maximum there.", "The values leave out spin–orbit coupling."], "caution": "The crystal's structure or ground state is in some doubt; see the notes after the results.", "values": {"mean_charges_e": {"Sc": 1.63, "Pt": -1.41, "Zn": -0.07}, "charges_of_unlike_sites_e": {"Zn1": -0.37, "Zn2": 0.07}, "mean_basin_volumes_Å3": {"Sc": 11.4, "Pt": 23.6, "Zn": 14.8}}, "structure": {"cell": {"a": 5.205, "b": 5.116, "c": 5.958, "beta": 91.67}, "sites": [["Sc", "2e", 0.1432, 0.25, 0.1794], ["Pt", "2e", 0.9122, 0.25, 0.6365], ["Zn", "2e", 0.6242, 0.25, 0.9651], ["Zn", "4f", 0.3446, 0.0049, 0.6699]], "relaxed_in": "r²SCAN", "starting_structure": "a calculated one from the Alexandria database"}, "ground_state": {"method": "r²SCAN", "program": "our DFT code", "energy_above_hull_meV_per_atom": 36, "magnetic_order": "none"}, "notes_on_the_results": {"notes": ["The remaining notes are on the crystal's structure and ground state.", "Another structure of this formula, one from Alexandria in space group Pm-3m, lies 19 meV per atom below the crystal."]}, "run_times": {"this_property": ["Our DFT code, r²SCAN single point with Bader charges (10 atoms, 560 k-points): 11 s on 16 vCPUs (AMD EPYC)."]}}